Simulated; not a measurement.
{"material": "amorphous GeO₂", "defect": "In in place of Ge", "method": "These results are calculated by density functional theory, in the hybrid HSE06 unless a key names another functional. The film is modelled by 6 periodic cells, with no surface, which were chosen from 11 for a low energy and a wide gap. First the learned potential PET-MAD-S 1.6 quenched them from the melt at about 60 K/ps, with springs to keep hot anions from pairing. r²SCAN then aged each by keeping whichever of over 100 local disturbances lowered it, and r²SCAN+rVV10 relaxed it to zero stress. Plain r²SCAN then relaxed its atoms once more. Each site is a random Ge atom of a cell. The film only relaxes about the defect, and isn't melted or annealed with it, so an impurity that was there during growth may be bonded otherwise. Our plane-wave PAW DFT code relaxed each charge at fixed volume and spin, first in r²SCAN (500 eV) from distorted starts and from the neighbouring charges' structures, and then in HSE06 (450 eV) from the best of those, at the k-point (¼, ¼, ¼), with Γ too for the band edges. Spin–orbit coupling and zero-point motion are left out. Charged cells have Kumagai and Oba's correction, and vertical levels that of Gake et al., both in our own code, with the film's dielectric constants from perturbation theory in r²SCAN, at Γ in one to three of its cells.", "known_error": "In our tests, mostly on vacancies, H and main-group guests in oxides and nitrides, a site's thermodynamic level in HSE06 moved by 0.05 eV in VASP at the same structures (root mean square), by 0.2 in a cell four times as large, and by 0.2 with 60% more starts, which moved a mean of six sites by 0.1. Most hardly moved, and a few by 1 eV or more. Those starts moved HSE06's vertical levels by 0.4 eV, and formation energies in both HSE06 and r²SCAN by 0.2, apart from two sites in Si₃N₄. Where we compared them, HSE06's gaps of such cells lay from about 1.5 eV under measured ones (SiO₂ and AlN) to about 1 over (Nb₂O₅), so whether a level near an edge is in a real film's gap isn't settled.", "check_against_measurements": "In HSE06, eleven vertical levels in amorphous oxides were 0.9 eV from measured absorption, photoemission and detrapping energies (root mean square), which misses our bar of 0.6, though an absorption also has the attraction that these leave out. The error in a change was 1.2 eV, against 2.1 for predicting none. HSE06's thermodynamic levels in two silicate glasses failed against redox potentials in melts: under 80% of pairs were in order, and changes were worse than predicting none. A melt compensates each charge and these cells don't, and the errors follow the defect's charge, by about 1 eV for each unit.", "definitions": "A level is the Fermi level at which two relaxed charges are equal in energy, whatever barrier lies between them. A vertical level keeps the atoms of its first charge, and has no attraction between electron and hole. Each method's edges are its own highest filled and lowest empty levels of the same cell with nothing added. They can be tail states, and they and the film's own traps can lie on the miscoordinated atoms that a fast quench leaves. U is the level at which a charge gains an electron less that at which it loses one. It is given only at sites where every carrier is on or beside the defect, and the spin on the In changes in both steps with no bond between anions made or broken, so its mean needn't be the difference of the mean levels. A carrier counts as spread if under about half of it lies in a sphere of 15 atoms' volume. So small a cell can't hold a shallow, hydrogen-like state. A state with no unpaired electron is spin-restricted. Each method has its own state of each charge, which is the lowest that it found, except that one with a spread carrier has to be 0.7 eV lower to count, and one with a carrier trapped elsewhere 0.5 eV. Charges that weren't tried can be lower, as the film itself can trap further carriers. A bond is any contact within 0.45 Å of the covalent radii's sum that no third atom bridges at over 80°. Formation energies have the Fermi level at the method's own valence edge, and exchange atoms with tetragonal In and Ge. They leave out what the glass itself gained, where undoing the defect shows a gain. If the In held all the change, its formal valence would be the charge plus 4. An atom's spin or share is that in its Voronoi cell.", "charges_tried": ["0", "−1", "−2"], "charges_left_out_as_too_large_for_the_cell": ["−3"], "site": "5 of 6", "place_angstrom": [1.97, 9.57, 7.82], "bonds_of_the_Ge_that_was_there_in_r2scan": "O at 1.73, O at 1.74, O at 1.75, O at 1.75 Å", "the_host_cells_atoms_by_number_of_bonds_in_r2scan": {"Ge": {"4": 36}, "O": {"2": 72}}, "structure_before_relaxing_made_from_the_r2scan_host": {"lattice_angstrom": [[12.326, -0.205, -0.277], [-0.206, 11.805, -0.128], [-0.279, -0.127, 11.4]], "positions_angstrom": {"Ge1": [4.34, 6.1, 3.84], "Ge2": [3.3, 0.14, 9.24], "Ge3": [2.19, 4.35, 8.9], "Ge4": [5.08, 2.06, 2.57], "Ge5": [4.16, 5.97, 7.0], "Ge6": [8.89, 7.92, 3.61], "Ge7": [11.45, 9.47, 8.55], "Ge8": [5.05, 1.23, 6.77], "Ge9": [4.36, 2.43, 10.8], "Ge10": [7.1, 5.72, 4.65], "Ge11": [6.59, 3.94, 7.17], "Ge12": [1.63, 4.59, 3.51], "Ge13": [11.07, 9.94, 3.8], "Ge14": [8.91, 7.89, 9.43], "Ge15": [0.25, 2.47, 1.56], "Ge16": [8.96, 4.91, 8.85], "Ge17": [4.72, 11.15, 3.91], "Ge18": [4.97, 8.71, 7.75], "Ge19": [1.49, 6.27, 11.2], "Ge20": [6.52, 8.93, 5.05], "Ge21": [4.21, 7.78, 1.2], "Ge22": [-0.07, 11.8, -0.16], "Ge23": [9.91, 2.14, 8.42], "Ge24": [1.78, 11.07, 4.94], "Ge25": [0.57, 1.84, 8.25], "Ge26": [-0.16, 6.57, 2.27], "Ge27": [1.33, 9.04, 0.97], "Ge28": [6.85, 10.15, 9.62], "Ge29": [10.08, 4.5, 0.68], "Ge30": [7.22, 1.48, 10.13], "Ge31": [10.77, -0.15, 6.56], "Ge32": [2.85, 2.35, 4.96], "Ge33": [10.52, 0.23, 1.87], "Ge34": [8.05, 2.21, 1.78], "Ge35": [7.4, 8.48, 0.58], "O36": [3.23, 10.33, 4.32], "O37": [3.37, 3.57, 9.93], "O38": [3.03, 5.42, 2.92], "O39": [0.95, 1.52, 0.26], "O40": [9.11, 6.57, 8.31], "O41": [0.83, 5.72, 1.1], "O42": [0.9, 7.92, 10.92], "O43": [11.26, 3.22, 0.68], "O44": [4.82, 0.31, 2.57], "O45": [10.51, 10.1, 7.22], "O46": [8.13, 7.38, 10.91], "O47": [8.25, 8.95, 4.89], "O48": [11.92, 1.11, 2.44], "O49": [7.26, 4.5, 8.68], "O50": [7.61, 4.64, 5.91], "O51": [4.96, 4.43, 6.87], "O52": [0.27, 5.69, 3.72], "O53": [1.84, 3.76, 5.03], "O54": [7.19, -0.01, 9.24], "O55": [3.48, 6.52, 0.2], "O56": [4.59, 0.12, 8.04], "O57": [5.86, 2.55, 9.88], "O58": [3.05, 9.11, 1.33], "O59": [0.45, 8.76, 8.11], "O60": [2.81, 5.73, 8.04], "O61": [5.49, 0.42, 5.3], "O62": [8.57, 6.21, 3.86], "O63": [5.26, 9.51, 9.26], "O64": [1.95, 0.91, 4.52], "O65": [11.51, 1.82, 9.05], "O66": [6.77, 2.4, 2.94], "O67": [8.04, 8.41, 2.18], "O68": [6.19, 7.2, 5.11], "O69": [1.93, 1.17, 9.05], "O70": [0.47, 10.14, 4.3], "O71": [5.85, 9.59, 6.51], "O72": [3.6, 6.4, 5.4], "O73": [4.69, 7.49, 2.85], "O74": [10.52, 8.55, 9.69], "O75": [5.76, 5.04, 3.75], "O76": [10.76, 0.04, 0.12], "O77": [9.85, 3.79, 7.83], "O78": [0.74, 10.65, 0.89], "O79": [4.7, 2.92, 1.1], "O80": [6.48, 2.19, 7.13], "O81": [3.96, 0.72, 10.73], "O82": [5.35, 7.01, 7.78], "O83": [0.32, 8.25, 2.21], "O84": [8.77, 2.19, 9.74], "O85": [7.5, 10.12, -0.07], "O86": [5.73, 8.04, 0.39], "O87": [-0.04, 0.96, 6.87], "O88": [5.91, 9.89, 3.72], "O89": [9.18, 1.11, 2.51], "O90": [10.6, 8.24, 3.83], "O91": [9.54, 0.94, 7.18], "O92": [7.43, 1.29, 0.43], "O93": [7.95, 9.15, 8.67], "O94": [2.52, 10.31, 9.31], "O95": [3.27, 8.54, 7.31], "O96": [9.59, 4.95, 10.46], "O97": [1.19, 3.42, 7.83], "O98": [1.78, 10.89, 6.68], "O99": [1.07, 5.17, 9.96], "O100": [1.54, 3.29, 2.34], "O101": [10.51, 5.95, 1.6], "O102": [3.54, 2.09, 6.54], "O103": [10.4, 10.38, 2.26], "O104": [-0.26, 11.12, 9.6], "O105": [10.32, 11.2, 4.77], "O106": [8.61, 3.82, 1.36], "O107": [4.12, 2.75, 3.84], "In108": [1.97, 9.57, 7.82]}}, "gap_in_hse06_ev": 5.19, "gap_in_r2scan_ev": 3.9, "levels": [{"charges": "0/−1", "above_valence_edge_in_hse06_ev": 1.62, "below_conduction_edge_in_hse06_ev": 3.57, "above_valence_edge_in_r2scan_ev": 0.82, "notes_on_hse06": ["Here the spin changes on the atoms beside the In, and hardly on the In itself."]}, {"charges": "−1/−2", "above_valence_edge_in_hse06_ev": null, "below_conduction_edge_in_hse06_ev": null, "notes_on_hse06": ["Here there is no value, as a carrier is spread over the cell at charge −2."]}], "vertical_levels": [{"from_charge": "0", "to_charge": "−1", "above_valence_edge_in_hse06_ev": 3.13, "below_conduction_edge_in_hse06_ev": 2.06}, {"from_charge": "−1", "to_charge": "0", "above_valence_edge_in_hse06_ev": 0.42, "below_conduction_edge_in_hse06_ev": 4.77}], "states_in_hse06": [{"charge": "0", "unpaired_electrons": 1, "carriers": "on or beside the defect", "lowest_of_the_charges_tried_at_fermi_levels": "below 1.62 eV", "formation_energy_in_r2scan_ev": 3.09, "bonds_of_the_added_In": "O at 1.97, O at 1.98, O at 2.03, O at 2.23 Å", "atoms_with_most_spin": [{"atom": "O94", "spin": 0.89, "from_the_added_atom_angstrom": 2.2, "bonds": "Ge at 1.82, In at 2.23 Å"}], "other_minima": [{"uncorrected_energy_over_this_in_hse06_ev": 0.07, "unpaired_electrons": 1}, {"uncorrected_energy_over_this_in_hse06_ev": 0.48, "unpaired_electrons": 1}], "unpaired_electrons_tried_in_either_method": [1], "starts": {"HSE06": 3, "r²SCAN": 15}, "largest_force_ev_per_angstrom": 0.018, "relaxed_positions_of_atoms_that_moved_over_0.15_angstrom": {"Ge7": [11.17, 9.61, 8.57], "Ge14": [8.76, 7.96, 9.59], "Ge15": [0.18, 2.57, 1.42], "Ge16": [8.87, 4.94, 8.99], "Ge23": [9.97, 2.27, 8.36], "Ge28": [6.67, 10.2, 9.72], "Ge31": [10.69, 0.02, 6.53], "Ge34": [8.11, 2.11, 1.89], "Ge35": [7.37, 8.6, 0.73], "O36": [3.19, 10.37, 4.12], "O40": [9.1, 6.61, 8.56], "O43": [11.39, 3.44, 0.34], "O45": [10.12, 10.61, 7.6], "O46": [8.13, 7.48, 11.13], "O48": [11.68, 1.43, 2.36], "O59": [-0.2, 8.78, 7.87], "O62": [8.5, 6.3, 3.75], "O63": [5.06, 9.61, 9.27], "O65": [11.51, 1.7, 8.95], "O67": [8.1, 8.69, 2.28], "O69": [1.9, 1.01, 9.03], "O70": [0.49, 10.05, 4.64], "O74": [10.25, 8.82, 9.81], "O77": [10.02, 3.99, 8.08], "O80": [6.45, 2.25, 6.98], "O82": [5.5, 6.95, 7.85], "O85": [7.34, 10.2, 0.02], "O89": [9.02, 0.74, 2.47], "O91": [9.62, 1.37, 6.89], "O92": [7.47, 1.47, 0.41], "O93": [7.62, 9.03, 8.81], "O95": [3.4, 8.21, 7.37], "O96": [8.96, 4.82, 10.72], "O98": [2.13, 10.96, 6.67], "O103": [10.76, 10.42, 2.31], "O104": [-0.08, 10.93, 9.68], "O106": [8.97, 3.62, 1.8], "In108": [1.71, 9.21, 7.61]}}, {"charge": "−1", "unpaired_electrons": 0, "lowest_of_the_charges_tried_at_fermi_levels": "above 1.62 eV", "formation_energy_in_r2scan_ev": 3.91, "correction_included_in_hse06_ev": 0.21, "bonds_of_the_added_In": "O at 1.99, O at 2.03, O at 2.03, O at 2.04 Å", "unpaired_electrons_tried_in_either_method": [0], "starts": {"HSE06": 2, "r²SCAN": 8}, "largest_force_ev_per_angstrom": 0.027, "relaxed_positions_of_atoms_that_moved_over_0.15_angstrom": {"Ge5": [4.14, 6.19, 7.08], "Ge7": [11.24, 9.51, 8.54], "Ge18": [5.17, 8.64, 7.81], "O36": [3.24, 10.33, 4.12], "O45": [10.19, 10.37, 7.44], "O51": [4.86, 4.55, 6.97], "O59": [-0.05, 8.67, 7.95], "O74": [10.35, 8.7, 9.81], "O82": [5.6, 6.94, 7.82], "O91": [9.58, 1.17, 6.97], "O93": [7.82, 9.08, 8.73], "O94": [2.56, 10.22, 9.42], "O95": [3.54, 8.19, 7.32], "O98": [1.96, 10.86, 6.58], "In108": [1.86, 9.23, 7.8]}}, {"charge": "−2", "unpaired_electrons": 1, "carriers": "some spread over the cell", "bonds_of_the_added_In": "O at 2.00, O at 2.03, O at 2.04, O at 2.05 Å", "atoms_with_most_spin": [{"atom": "In108", "spin": 0.03}], "other_minima": [{"uncorrected_energy_over_this_in_hse06_ev": 0.81, "unpaired_electrons": 1, "carriers": "on or beside the defect"}], "unpaired_electrons_tried_in_either_method": [1], "starts": {"HSE06": 3, "r²SCAN": 11}, "largest_force_ev_per_angstrom": 0.024, "relaxed_positions_of_atoms_that_moved_over_0.15_angstrom": {"Ge5": [4.13, 6.2, 7.1], "Ge7": [11.24, 9.51, 8.53], "Ge11": [6.46, 4.01, 7.24], "Ge18": [5.19, 8.64, 7.81], "O36": [3.27, 10.31, 4.15], "O45": [10.19, 10.37, 7.43], "O51": [4.84, 4.55, 7.02], "O59": [-0.05, 8.66, 7.94], "O74": [10.35, 8.71, 9.81], "O82": [5.61, 6.94, 7.83], "O91": [9.58, 1.17, 6.95], "O93": [7.82, 9.07, 8.74], "O94": [2.55, 10.21, 9.43], "O95": [3.56, 8.19, 7.31], "O98": [1.96, 10.85, 6.59], "In108": [1.87, 9.21, 7.81]}}]}